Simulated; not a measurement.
{"formula": "Cs2AgBiBr6", "space_group": "Fm-3m", "property": "the electronic and static permittivities, Born charges and optical vibrations at Γ", "method": {"name": "the dielectric response, starting from the crystal as relaxed in r²SCAN", "program": "our DFT code", "run_in": "r²SCAN", "as_run": ["Our DFT code calculated the response to a field and the vibrations at Γ by perturbation theory in r²SCAN, for the relaxed crystal."], "by_quantity": ["birefringence: r²SCAN, of the electrons alone, at long wavelengths; in size", "refractive index: r²SCAN, of the electrons alone, at long wavelengths"], "in_general": "Perturbation theory gives the electronic permittivity and, except in most magnets, the Born charges. Where it can't take the ground state's functional, another stands in. Harmonic vibrations give the ions' part. Against measurements, r²SCAN's electronic permittivity was typically 5% off (HSE06's 2%), at worst 31% high or 66% low, and the top frequency 3%. Across 120 crystals, r²SCAN's static permittivity was typically 4% off below 20, and 21% above. Our DFT code gives the electrons' response and force constants. A repeat uses VASP. Our own scripts take slopes where runs give only forces or Berry phases, impose symmetry and sum rules, find the modes, and apply Gonze and Lee's formulas."}, "notes": ["Our DFT code calculated the response to a field and the vibrations at Γ by perturbation theory in r²SCAN, for the relaxed crystal."], "caution": "Some of these results are doubtful; see the notes after them.", "values": {"electronic_permittivity": 4.47, "static_permittivity": 12.6, "refractive_index": 2.115, "birefringence": 0, "lowest_optical_vibration_at_Γ_in_cm⁻¹": -12, "highest_vibration_at_Γ_without_the_longitudinal_shift_in_cm⁻¹": 174, "highest_vibration_at_Γ_with_the_longitudinal_shift_in_cm⁻¹": 174}, "structure": {"cell": {"a": 11.344}, "sites": [["Cs", "8c", 0.25, 0.25, 0.25], ["Ag", "4a", 0, 0, 0], ["Bi", "4b", 0.5, 0.5, 0.5], ["Br", "24e", 0.2482, 0, 0]], "relaxed_in": "r²SCAN", "starting_structure": "a calculated one from the Materials Project"}, "notes_on_the_results": {"notes": ["Electronic permittivity ε∞, with the ions held: 4.47. Well below the gap and above the vibrations, the mean gives a refractive index of 2.115.", "Born charges in e, as means over directions: Cs +1.32, Ag +1.79, Bi +4.78, Br −1.53 (principal values −3.08, −0.76 and −0.76).", "Static permittivity, with the ions free and the cell held: 12.6. Of the 8.11 that the ions add to the mean, 3.24 comes from the vibration at 54 cm⁻¹ (kinetic energy 62% Br and 27% Ag), 2.45 from that at 35 cm⁻¹ (73% Cs and 11% Br) and 2.39 from that at 138 cm⁻¹ (69% Br and 31% Bi). No mean frequency of the polar vibrations is given, since the lowest vibration came out imaginary.", "Optical vibrations at Γ, without the longitudinal shift, in cm⁻¹: 12i (×3), 35 (×3), 35* (×3), 44 (×3), 54* (×3), 69 (×3), 95* (×3), 132 (×2), 138* (×3), 174. Those marked * are infrared-active. The lowest one's kinetic energy is 100% Br, and the highest one's 100% Br. With the field that a long polar wave brings, the highest frequency in any direction is 174 cm⁻¹.", "The lowest frequency is too near zero to tell whether the crystal would distort, since for such a vibration a real one under 20 cm⁻¹ can't be told from an imaginary one."], "on_the_method": {"caveats": ["No mean frequency of the polar vibrations is given, since the lowest vibration came out imaginary.", "The lowest frequency is too near zero to tell whether the crystal would distort, since for such a vibration a real one under 20 cm⁻¹ can't be told from an imaginary one."]}}, "run_times": {"this_calculation": ["Our DFT code, r²SCAN DFPT Γ-point phonons, permittivity and Born charges with their ground state (10 atoms, 4×4×4 k-mesh, 4×4×4 k-mesh for the field's response in a reduced basis): 1.9 min on 16 vCPUs (AMD EPYC)."]}}